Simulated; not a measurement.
{"film": "amorphous La₂Hf₂O₇", "guest": "Sc", "charge": "+3", "method": "Plane-wave PAW DFT in our DFT code, at Γ, in fixed periodic cells with one added atom of the guest. Many starts were proposed by a learned potential, and r²SCAN found every structure here, with a cutoff of 330 eV, coarse grids and a held total spin. Energies are single points at those structures, with a free spin and the program's search for lower electronic states, in r²SCAN, r²SCAN+rVV10 and PBEsol at 570 eV, and in HSE06 and DD-PBE0 at 510 eV. (The cutoffs are smooth, and the program's warnings quote their upper ends, 10% higher.) Another method may prefer another site, spin or path than r²SCAN's. DD-PBE0 is PBE0 with 1/ε∞ of exact exchange, here 0.24. A full shell with a wide gap was tested for a magnetic state only in r²SCAN. There is no spin–orbit coupling, and no thermal or zero-point term. A cell's highest filled and lowest empty Kohn–Sham levels are given where they lie at the guest, shifted for its images, which can put them outside the gap.", "cells": "The film is modelled by 6 periodic cells, with no surface, which were chosen from 8 for a low energy and a wide gap. First the learned potential PET-MAD-S 1.6 quenched them from the melt at a median rate of about 80 K/ps, with springs to keep hot anions from pairing. r²SCAN, in an earlier build of our DFT code, then aged each by keeping whichever of over 100 local disturbances lowered it, and r²SCAN+rVV10 relaxed it to zero stress. This record uses 2 of them.", "check_against_measurements": "This film and charge haven't been checked. In the method's main check, which it missed, singly charged ions' barriers in SiO₂ and As₂Se₃ were about a quarter too low. Six looser comparisons were from 56% too low to 31% too high, and four disputed or doubtful measurements were missed by factors of 2 to 9.", "known_errors": "Cells' barriers scatter by a median 21% of their mean. A missed chain leaves a barrier too high, and a missed site too low. Searched twice as hard from another seed, 11 barriers under 2.8 eV moved by a mean of 7% (37% at worst). Higher ones are usually too high: 11 moved by a mean of 12% (39% at worst), mostly downwards. The RPA, at r²SCAN's structures, differed from 113 full shells' barriers by a mean of 4%, and VASP's r²SCAN from 14 barriers by 1%. In cells four times as large, 9 barriers at charge +1 moved by a mean of 1.4%, and 3 other saddles weren't found again. Real films have rarer and deeper traps, and other defects, than a few small cells do.", "film_alone": {"atoms_in_a_cell": {"Hf": 20, "La": 20, "O": 70}, "density_g_per_cm3": 7.73, "r²SCAN_permittivity_at_Γ_as_a_median_of_three_cells": {"static": 21.91, "optical": 4.13}, "gap_at_Γ_eV": {"r²SCAN": 4.1, "r²SCAN+rVV10": 4.03, "PBEsol": 3.6, "HSE06": 5.19, "DD-PBE0": 5.84}}, "definitions": "A cell's barrier is the highest top on the lowest chain of hops found that takes the guest from its lowest site to a site at least 10 Å away, and counts from the lowest site. The search, in r²SCAN, pulled the guest from the low sites in many directions, ran elastic bands between some of them, converged the saddles that mattered, and relaxed to both sides of each. The other methods were run only at the first site and r²SCAN's one or two highest tops, so they can miss their own highest. It's that atom's own barrier, with no field and no other defect. The charge is the whole cell's, and the barrier has no correction for its images. The film's strain energy is that of its atoms as they stand, with the guest taken away, over the untouched film. Its lasting change compares the last site with the first, each emptied and relaxed. Two of the film's atoms count as bonded up to 0.33 Å over their covalent radii's sum, unless both are Si, Ge, B or P and they share two or more N, O or C neighbours. A bond is listed as broken or made only if their distance also changes by over 0.5 Å, and a metal's contacts with metals, Si or Ge aren't listed.", "this_charge's_mean_energy_over_the_stablest_at_mid-gap_eV": {"r²SCAN": 0.0, "HSE06": 0.0}, "mean_barrier_eV": {"r²SCAN": 3.32, "r²SCAN+rVV10": 3.32, "PBEsol": 3.04, "HSE06": 3.39, "DD-PBE0": 3.4}, "methods_spread_percent_of_r²SCAN's": 11, "methods_agree_on_the_cells'_order": true, "rates": {"about": "log₁₀ of the rate a second of such a move, from each method's mean barrier, with an assumed prefactor of 10¹³ a second, no field, and the film and the charge unchanged. An error of 0.2 eV is 1.5 powers of ten at 400 °C.", "100 °C": {"r²SCAN": -31.8, "r²SCAN+rVV10": -31.8, "PBEsol": -28.1, "HSE06": -32.8, "DD-PBE0": -32.9, "r²SCAN's_slowest_and_fastest_cells": [-39.9, -23.9]}, "400 °C": {"r²SCAN": -11.9, "r²SCAN+rVV10": -11.9, "PBEsol": -9.8, "HSE06": -12.4, "DD-PBE0": -12.5, "r²SCAN's_slowest_and_fastest_cells": [-16.3, -7.4]}}, "by_cell": {"cell 1": {"search": "4 paths that a learned potential proposed, 137 pulls and 16 bands met 109 sites and 24 converged saddles, in 7,716 force calls, of which the last 3,799 gained little or nothing.", "barrier_eV": {"r²SCAN": 2.73, "r²SCAN+rVV10": 2.72, "PBEsol": 2.47, "HSE06": 2.74, "DD-PBE0": 2.74}, "r²SCAN": {"lowest_site": {"film's_bonds_changed": {"broken": {"Hf–O": 1, "La–O": 4}, "made": {"La–O": 5}}, "neighbours_Å": "O 1.98, O 2.03, O 2.05, O 2.07, O 2.15", "guest's_Bader_charge_e": 2.04, "cell's_moment_μB": 0, "film's_strain_energy_eV": 6.15, "atoms_within_3.6_Å_of_the_guest_xyz": "O 0.61 1.55 -1.07; O 1.13 -1.66 0.23; O -1.67 0.86 0.83; O -1.39 -0.46 -1.47; O 1.19 0.47 1.73; Hf -2.93 -0.65 -0.16; O -1.96 -2.30 0.59; Hf 2.72 -0.79 1.26; O 3.07 -0.10 -0.65; La 0.90 2.78 1.35; La 0.31 -3.11 -1.33; Hf 2.58 1.60 -1.67; La -0.81 1.16 -3.24"}, "highest_top": {"distance_from_the_lowest_site_Å": 2.2, "film's_bonds_changed_since_then": {"broken": {"La–O": 6}, "made": {"Hf–O": 1, "La–O": 5}}, "neighbours_Å": "O 1.92, O 1.98, O 2.04, O 2.16, O 2.64, O 2.85", "guest's_Bader_charge_e": 2.04, "cell's_moment_μB": 0, "lowest_empty_level": {"over_the_film's_valence_edge_eV": 3.64, "share_on_the_guest": 0.39}, "film's_strain_energy_eV": 7.62, "atoms_within_3.6_Å_of_the_guest_xyz": "O 1.52 0.23 -1.15; O -1.22 -0.71 1.38; O 0.39 1.64 1.15; O -0.60 -1.87 -0.89; O -2.22 0.88 -1.12; O 1.80 -1.69 1.42; La 0.18 -0.72 -3.03; La -2.28 1.85 1.14; Hf -2.08 -2.41 0.44; La 2.20 0.44 2.33"}, "hops": [{"top_eV": 2.73, "neighbours_at_the_top_Å": "O 1.92, O 1.98, O 2.04, O 2.16, O 2.64, O 2.85", "next_site_eV": 1.04, "neighbours_there_Å": "O 1.95, O 1.97, O 2.07, O 2.24, O 2.38", "guest_moves_Å": 4.2, "film's_largest_move_Å": 1.6, "lesser_sites_passed": 3}, {"top_eV": 1.88, "neighbours_at_the_top_Å": "O 1.96, O 2.02, O 2.04, O 2.12, O 2.85", "next_site_eV": 1.18, "neighbours_there_Å": "O 1.95, O 2.02, O 2.04, O 2.12, O 2.32", "guest_moves_Å": 1.9, "film's_largest_move_Å": 0.7, "lesser_sites_passed": 1}, {"top_eV": 2.17, "neighbours_at_the_top_Å": "O 1.94, O 1.97, O 2.08, O 2.10, O 2.73", "next_site_eV": 1.13, "neighbours_there_Å": "O 1.98, O 1.99, O 2.06, O 2.11, O 2.25", "guest_moves_Å": 1.6, "film's_largest_move_Å": 2.0, "lesser_sites_passed": 6}, {"top_eV": 2.3, "neighbours_at_the_top_Å": "O 1.92, O 1.98, O 2.02, O 2.45, O 2.57", "next_site_eV": 0.72, "neighbours_there_Å": "O 1.97, O 1.98, O 2.00, O 2.08, O 2.21", "guest_moves_Å": 2.8, "film's_largest_move_Å": 1.9, "lesser_sites_passed": 1}, {"top_eV": 1.89, "neighbours_at_the_top_Å": "O 1.93, O 1.95, O 2.01, O 2.03", "next_site_eV": 1.2, "neighbours_there_Å": "O 1.95, O 2.04, O 2.05, O 2.07, O 2.31", "guest_moves_Å": 2.7, "film's_largest_move_Å": 1.7, "lesser_sites_passed": 2}, {"top_eV": 2.1, "neighbours_at_the_top_Å": "O 1.99, O 2.00, O 2.00, O 2.12, O 2.88", "next_site_eV": 1.64, "neighbours_there_Å": "O 1.96, O 1.98, O 2.09, O 2.12, O 2.20", "guest_moves_Å": 2.2, "film's_largest_move_Å": 1.6, "lesser_sites_passed": 1}], "film's_bonds_changed_at_the_end": {"broken": {"Hf–O": 1, "La–O": 4}, "made": {"La–O": 3}}, "lasting_change_in_the_film_eV": 0.0}}, "cell 2": {"search": "6 paths that a learned potential proposed, 163 pulls and 9 bands met 127 sites and 22 converged saddles, in 9,288 force calls, of which the last 5,033 gained little or nothing.", "barrier_eV": {"r²SCAN": 3.91, "r²SCAN+rVV10": 3.92, "PBEsol": 3.61, "HSE06": 4.05, "DD-PBE0": 4.07}, "r²SCAN": {"lowest_site": {"film's_bonds_changed": {"broken": {"Hf–O": 1, "La–O": 9}, "made": {"Hf–O": 3, "La–O": 8}}, "neighbours_Å": "O 1.98, O 2.07, O 2.10, O 2.11, O 2.13", "guest's_Bader_charge_e": 2.05, "cell's_moment_μB": 0, "film's_strain_energy_eV": 5.48, "atoms_within_3.6_Å_of_the_guest_xyz": "O -1.67 -0.25 -1.04; O 1.13 -1.51 -0.85; O -0.54 1.20 1.64; O 1.12 1.67 -0.63; O -0.21 -1.60 1.40; La -2.92 0.60 1.10; Hf 0.63 -3.10 0.35; La 2.44 0.04 -2.14; O -2.17 2.31 -0.74; La 0.62 -0.12 3.28; O 0.52 0.83 -3.40; O 2.76 -0.58 2.22"}, "highest_top": {"distance_from_the_lowest_site_Å": 6.3, "film's_bonds_changed_since_then": {"broken": {"Hf–O": 3, "La–O": 11}, "made": {"Hf–O": 1, "La–O": 10}}, "neighbours_Å": "O 1.90, O 2.04, O 2.05, O 2.12, O 2.15, La 2.76", "guest's_Bader_charge_e": 1.93, "cell's_moment_μB": 0, "lowest_empty_level": {"over_the_film's_valence_edge_eV": 3.25, "share_on_the_guest": 0.23}, "film's_strain_energy_eV": 6.53, "atoms_within_3.6_Å_of_the_guest_xyz": "O -1.37 -1.32 -0.05; O 1.67 -0.75 0.88; O 1.38 0.47 -1.44; O -0.71 1.11 1.66; O -1.48 1.39 -0.71; La 1.27 2.43 0.30; Hf -2.66 0.38 0.65; La 0.46 -3.05 0.37; Hf 3.04 -0.50 -0.64; O 0.08 -2.51 -2.17; La 0.45 -0.42 -3.44"}, "hops": [{"top_eV": 2.72, "neighbours_at_the_top_Å": "O 1.92, O 2.00, O 2.09, O 2.10, O 2.57", "next_site_eV": 1.03, "neighbours_there_Å": "O 1.98, O 1.99, O 2.00, O 2.02", "guest_moves_Å": 2.8, "film's_largest_move_Å": 1.7, "lesser_sites_passed": 2}, {"top_eV": 2.66, "neighbours_at_the_top_Å": "O 2.00, O 2.00, O 2.06, O 2.33, O 2.36, O 2.58", "next_site_eV": 1.93, "neighbours_there_Å": "O 1.93, O 1.95, O 2.04, O 2.19, O 2.22, La 2.88", "guest_moves_Å": 3.1, "film's_largest_move_Å": 1.1, "lesser_sites_passed": 1}, {"top_eV": 2.82, "neighbours_at_the_top_Å": "O 2.00, O 2.01, O 2.06, O 2.33, O 2.36, O 2.51", "next_site_eV": 0.81, "neighbours_there_Å": "O 1.98, O 2.01, O 2.02, O 2.04, O 2.74", "guest_moves_Å": 3.4, "film's_largest_move_Å": 1.9, "lesser_sites_passed": 2}, {"top_eV": 3.91, "neighbours_at_the_top_Å": "O 1.90, O 2.04, O 2.05, O 2.12, O 2.15, La 2.76", "next_site_eV": 1.41, "neighbours_there_Å": "O 2.02, O 2.05, O 2.07, O 2.17, O 2.33, O 2.72", "guest_moves_Å": 3.8, "film's_largest_move_Å": 3.0, "lesser_sites_passed": 3}, {"top_eV": 2.96, "neighbours_at_the_top_Å": "O 1.89, O 1.97, O 2.08, O 2.09, O 2.77, La 3.29", "next_site_eV": 1.02, "neighbours_there_Å": "O 1.98, O 2.05, O 2.07, O 2.07, O 2.22, O 2.36", "guest_moves_Å": 3.7, "film's_largest_move_Å": 2.0, "lesser_sites_passed": 3}, {"top_eV": 3.18, "neighbours_at_the_top_Å": "O 1.99, O 2.06, O 2.06, O 2.09, O 2.26", "next_site_eV": 2.36, "neighbours_there_Å": "O 2.01, O 2.01, O 2.02, O 2.20, O 2.23, O 2.35", "guest_moves_Å": 3.5, "film's_largest_move_Å": 0.9, "lesser_sites_passed": 2}], "film's_bonds_changed_at_the_end": {"broken": {"Hf–O": 5, "La–O": 10}, "made": {"Hf–O": 1, "La–O": 12}}, "lasting_change_in_the_film_eV": 0.08}}}, "doubts": ["Some of these results are doubtful; see the notes after them."], "notes_on_the_results": {"doubts": ["In cell 1 a clearly lower chain goes 9.5 Å, so the barrier depends much on the distance that is asked."]}, "run_times": ["further relaxations at one charge, in r²SCAN at the searches' cutoff, in our DFT code, 2 runs (111 atoms): 94 to 112 s each on one H100.", "a stretch of the search for hops, in r²SCAN at the searches' cutoff, in our DFT code, 4 runs (111 atoms): 437 to 646 s each on one H100.", "searches for saddles and their ends with a learned potential, and not DFT, 4 runs (111 atoms): 542 to 735 s each on one shared H100.", "saddles from proposed paths, in r²SCAN at the searches' cutoff, in our DFT code, 2 runs (111 atoms): 132 to 170 s each on one H100.", "bands that could complete a lower chain, in r²SCAN at the searches' cutoff, in our DFT code, 2 runs (111 atoms): 41 to 73 s each on one H100.", "single points in r²SCAN, with the search for lower states, in our DFT code, 7 runs (110 to 111 atoms): 155 to 1,383 s each on 8 vCPUs (AMD EPYC 9755).", "single points in r²SCAN, then r²SCAN+rVV10, then PBEsol, with the search for lower states, in our DFT code, 4 runs (111 atoms): 230 to 286 s each on 8 vCPUs (AMD EPYC 9755).", "single points in HSE06, then DD-PBE0, with the search for lower states, in our DFT code, 4 runs (111 atoms): 19 to 29 s each on one H100.", "relaxations of the film with the guest taken out, in r²SCAN at the searches' cutoff, in our DFT code, 2 runs (110 atoms): 777 to 1,618 s each on 4 vCPUs (AMD EPYC 9755)."]}